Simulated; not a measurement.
{"formula": "NaLiSnO3", "space_group": "C2/m", "property": "Mössbauer parameters", "of": {"nucleus": "119Sn"}, "method": {"name": "r²SCAN", "program": "dft", "known_error": "In our tests its isomer shifts missed 27 measured ones by 0.12 mm/s on average, and its splittings were typically a quarter off, and too large for tin(II)."}, "notes": ["The parameters are for atoms at rest. Velocities are for the γ ray of 23.87 keV. The splitting has the sign of eQVzz, for the excited level's tabulated quadrupole moment Q of −132 mb (Stone, IAEA, INDC(NDS)-0833, 2021).", "The isomer shift is against CaSnO₃ or SnO₂, from the density at the nucleus by a straight line that is fitted to the measured shifts of 27 sites. How well it ranks similar crystals hasn't been tested.", "Spin–orbit coupling is left out, which can move the gradients at and beside Sn. In our tests it moved some heavy elements' by next to nothing, and Bi's in Bi₂Se₃ by over half.", "The remaining notes are on the crystal's structure and ground state.", "The gap in r²SCAN is typically 20 to 30% too narrow, by our tests."], "structure": {"cell": {"a": 5.429, "b": 9.311, "c": 5.5, "beta": 107.66}, "sites": [["Na", "4g", 0, 0.3438, 0], ["Li", "2a", 0, 0, 0], ["Li", "2d", 0, 0.5, 0.5], ["Sn", "4h", 0, 0.1671, 0.5], ["O", "4i", 0.1994, 0, 0.7295], ["O", "8j", 0.2425, 0.3269, 0.7118]], "relaxed_in": "r²SCAN", "starting_structure": "a calculated one from the Open Quantum Materials Database"}, "values": {"sites": {"Sn": {"isomer_shift_mm_per_s": 0.23, "quadrupole_splitting_mm_per_s": -0.32, "Vzz_1e21_V_per_m2": 3.74, "asymmetry": 0.41, "Vzz_axis": "at 71° to its shortest bond (to O)"}}}, "ground_state": {"method": "r²SCAN", "program": "dft", "energy_above_hull_meV_per_atom": 8, "magnetic_order": "none"}, "notes_on_the_results": {"notes": ["By Löwdin's projections, Sn's valence shell holds 0.84 s and 1.55 p electrons, of which the p orbital along the axis of Vzz holds 0.52 electrons, and the two across it 0.52 each on average. These counts move charge from anions to cations, so they compare only between sites with like neighbours, and to about 0.03 electron. In our tests an imbalance of under 0.2 electron followed the gradient poorly. In a few test crystals an s electron was worth about +3.6 mm/s of shift, and a p electron −0.4."]}, "run_times": {"this_property": ["r²SCAN single point with electric field gradients (12 atoms, 288 k-points): 8 s on 4 vCPUs (AMD EPYC).", "r²SCAN single point (12 atoms, 288 k-points): 8 s on 4 vCPUs (AMD EPYC).", "Together these used 64 vCPU-seconds."]}}